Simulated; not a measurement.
{"formula": "CaCO3", "space_group": "Pnma", "property": "relaxed structure and ground state", "method": {"name": "revPBE+D3", "program": "dft", "in_general": "The crystal is relaxed with density functional theory in a plane-wave PAW code, using revPBE+D3, with spin. That is revPBE, a GGA functional, with the D3(BJ) correction for dispersion forces. DFT starts from a learned potential's guess (PET-MAD or PET-OMat) where that lies near the starting structure, and from the starting structure too where the guess goes far. A few collinear magnetic orders are tried wherever a moment survives, and the relaxation keeps the starting symmetry unless such an order lowers it. All this is at 0 K, for perfectly ordered crystals, without zero-point energy, spin–orbit coupling or a Hubbard U."}, "structure": {"cell": {"a": 5.74, "b": 4.997, "c": 7.971}, "sites": [["Ca", "4c", 0.2402, 0.25, 0.085], ["C", "4c", 0.0866, 0.25, 0.7369], ["O", "4c", 0.0973, 0.25, 0.5754], ["O", "8d", 0.0888, 0.0258, 0.8193]], "relaxed_in": "revPBE+D3", "starting_structure": "a measured one from the Crystallography Open Database", "before_relaxation": {"space_group": "Pnma", "cell": {"a": 5.743, "b": 4.962, "c": 7.969}, "sites": [["Ca", "4c", 0.2401, 0.25, 0.085], ["C", "4c", 0.0824, 0.25, 0.7381], ["O", "4c", 0.0945, 0.25, 0.5776], ["O", "8d", 0.0873, 0.025, 0.8199]]}}, "values": {"volume_Å3_per_atom": 11.43, "density_g_per_cm3": 2.91, "formation_energy_eV_per_atom": -2.258, "band_gap_eV": 4.32, "least_direct_gap_eV": 4.32, "magnetic_order": "none"}, "measured": ["Measured at an unlisted temperature: a = 5.743 Å, b = 4.962 Å and c = 7.969 Å (Caspi et al., Acta Crystallographica B, 2005; COD 2100187). The relaxed volume is 0.7% larger. In the measured cell, the relaxed fractional coordinates put every atom within 0.03 Å of its measured place."], "notes_on_the_results": {"notes": ["Relaxed CaCO₃: space group Pnma, 20 atoms in the primitive cell, 11.43 Å³ per atom, 2.91 g/cm³", "Neighbours: Ca has 9 O at 2.42 to 2.67 Å. C has 3 O (1 at 1.29 and 2 at 1.30 Å). O1 has 1 C at 1.29 Å and 3 Ca (1 at 2.42 and 2 at 2.67 Å). O2 has 1 C at 1.30 Å and 3 Ca (1 at 2.46, 1 at 2.52 and 1 at 2.55 Å). The shortest Ca–C distance is 2.91 Å and Ca–Ca 3.89 Å.", "Formation energy: −2.258 eV per atom, from fcc Ca (space group Fm-3m), graphite (space group P6_3/mmc) and O₂ molecules.", "Magnetism: no moments survive from a start with parallel spins.", "Band gap (revPBE+D3): 4.32 eV, direct, at Γ. The valence bands are as high at a point near k = (0.33, 0, 0), to within 0.01 eV. Here k is in the reciprocal axes of the conventional cell."]}, "run_times": {"this_calculation": ["revPBE+D3 single point, 2 runs (20 atoms): 7 s (180 k-points) and 12 s (54 k-points, spin-polarised) on 4 vCPUs (AMD EPYC).", "revPBE+D3 relaxation (20 atoms, 54 k-points, 7 steps): 43 s on 4 vCPUs (Intel Xeon).", "revPBE+D3 single point with band energies, 2 runs (20 atoms, 54 k-points): 5 s (bands at 11 k-points) and 11 s (bands at 72 k-points) on 4 vCPUs (AMD EPYC).", "s-dftd3, D3 dispersion energies at several volumes (20 atoms): 1 s on 4 vCPUs (Intel Xeon).", "Together these used 5.3 vCPU-minutes."]}}